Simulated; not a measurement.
{"material": "amorphous SiO₂/largely crystalline HfO₂ with an oxide layer of 75% Ba and 25% Tb", "family": "dipole layers between amorphous silica and largely crystalline hafnia", "design": {"dopant": "Tb", "codopant": "Ba", "share": 75}, "added_cations_1e14_per_cm2": {"Ba": 5.44, "Tb": 1.81}, "method": "Learned potentials made this structure. NEP89 quenched the two films, and PET-MAD relaxed them, and then, with every mass set to 25 u, melted the middle of the stack at 5000 K, held it at 3200 K for 4.5 ps, cooled it to 1400 K in 9 ps and then to 100 K, and relaxed it. r²SCAN in our DFT code at 500 eV (PAW, Γ point, dipole correction) then relaxed it for up to 12 steps, towards 0.12 eV/Å. Atoms tagged 0 stayed where the potentials put them, and those tagged 2 moved as one body. The undoped stacks' and crystalline oxides' values were calculated beforehand in our DFT code, with the same PAW files. A threshold shift is the vacuum step of a blank, which is the same stack with a layer of HfO₂, less this stack's. The learned potential is poor for open 4f shells, so it melted Y in place of Tb, and only the DFT relaxation tells the two apart. There Tb is trivalent, with its 4f electrons held in the core, so their levels are left out of the gap.", "check_against_measurements": "This method missed its check: for six elements, differences between mean shifts were 0.32 V off, where 0.25 was allowed and predicting no change gives 0.44. That supports a large change's direction, and not its size. The other quantities are unchecked. No measured shift was compared for Ba. No measured shift was compared for Tb.", "limits": "There is no silicon channel, gate metal or fixed charge, and the layer was put at the interface by hand. The potentials have no explicit long-range electrostatics. PET-MAD's energies favour large dipoles more than r²SCAN's do, so it probably exaggerates differences between layers. The slab's free faces can set its gap. The melt's height is fixed by an assumed volume for each oxide, which the added thickness mostly repeats.", "note": "This is one small glass. Its step scatters from glass to glass by 0.6 to 1.2 V, depending on the layer, so only the mean of many is a prediction. A state's shares are as our DFT code divides it among the atoms, and another division would give other shares.", "caution": "Some of these results are doubtful; see the notes after them.", "zero_of_the_shifts": "The blank only adds HfO₂ to HfO₂, which should shift nothing, yet its vacuum step lies 0.26 ± 0.05 V from that of the stack with no layer, for an unknown cause. So the zero of these shifts is unsure by about that much, and those from the blank were mostly more negative than the measured ones.", "threshold_shift_of_all_cells_V": {"mean": -1.059, "standard_error": 0.084, "cells": 127, "mean_from_the_stack_with_no_layer": -0.798}, "r2SCAN": {"vacuum_step_hafnia_less_silica_eV": -2.356, "slab_gap_eV": 3.012, "highest_filled_state_shares": {"O": 0.93, "Si": 0.04, "Hf": 0.0, "Ba": 0.02, "Tb": 0.0}, "lowest_empty_state_shares": {"O": 0.41, "Si": 0.0, "Hf": 0.59, "Ba": 0.0, "Tb": 0.0}, "threshold_shift_V": 0.941, "largest_force_left_eV_per_angstrom": 0.052, "dopants": {"Ba": {"effective_coordination_number": 5.03, "oxygen_bond_angstrom": 2.664, "share_of_its_oxygens_on_Si": 0.54, "share_of_its_oxygens_on_Hf": 0.42}, "Tb": {"effective_coordination_number": 4.48, "oxygen_bond_angstrom": 2.195, "share_of_its_oxygens_on_Si": 0.44, "share_of_its_oxygens_on_Hf": 0.44}}, "Si_O_Si_bridges": 43, "oxygens_on_one_Si": 10, "O_O_bonds": 0}, "structure_from_the_learned_potentials": {"cell_angstrom": [10.5, 10.5, 30.0], "elements": "O O O O O Si Si O Si Si Si O Si Si O O O Si O Si Si O O Si Si Si O O O O O Si O O O O O O O O Si O O O Si O O O O O O O O Si O O O Si Si O Si Si Si O Si O Si O O O O O Hf O O O Hf O Hf O O O O O O O Hf O O O Hf Hf O O O O Hf O O O O O O Hf Hf O Hf O Hf O O Hf O O Hf Hf O O Hf O Hf O Hf O Hf O Hf O O Hf O Hf O O Hf O O O O O O O Hf Hf Ba O O Tb O Tb O O O Ba Ba O O Ba Ba Ba O", "tags": "10101100000011110010110100110001001100111010000101011100101101001011011021122222121211221221222121211111111222211122211221121112221212122121121111111111111111111", "positions_angstrom": [[2.555, 7.64, 11.618], [6.463, 9.793, 5.472], [0.458, 6.073, 12.041], [7.145, 3.904, 5.853], [5.396, 5.591, 12.584], [9.123, 0.953, 9.13], [5.062, 9.721, 6.31], [4.737, 3.018, 6.396], [2.286, 0.317, 6.39], [1.471, 7.931, 7.659], [6.609, 5.971, 8.745], [3.157, 4.156, 8.126], [2.006, 6.135, 11.662], [9.608, 5.145, 12.1], [1.416, 8.289, 9.308], [0.456, 2.716, 16.177], [5.326, 6.929, 8.371], [5.747, 4.28, 6.588], [2.278, 0.881, 13.163], [3.699, 2.698, 7.586], [1.826, 8.86, 10.785], [4.905, 3.913, 10.621], [3.79, 0.089, 5.754], [6.091, 4.659, 11.419], [8.681, 3.822, 6.421], [6.807, 9.943, 8.739], [9.463, 10.194, 10.074], [8.504, 6.069, 12.859], [4.597, 8.189, 6.2], [6.177, 4.528, 8.139], [0.676, 4.201, 8.765], [4.138, 2.531, 10.314], [8.748, 3.639, 8.041], [8.982, 10.395, 5.533], [2.812, 5.311, 12.784], [6.671, 5.8, 10.359], [1.889, 9.407, 7.101], [8.011, 6.479, 8.024], [9.645, 2.264, 9.962], [7.528, 0.949, 8.895], [2.149, 4.224, 9.373], [4.516, 2.015, 8.805], [9.915, 3.826, 12.974], [9.978, 0.842, 7.749], [9.97, 1.032, 6.133], [5.452, 10.163, 7.849], [8.366, 7.775, 5.71], [2.528, 2.949, 10.318], [2.732, 6.909, 7.406], [2.971, 9.997, 10.938], [0.962, 0.732, 5.526], [6.931, 7.962, 13.956], [4.382, 1.537, 11.536], [3.514, 0.356, 12.29], [9.45, 2.54, 5.774], [2.49, 1.681, 7.263], [0.586, 9.269, 11.749], [7.912, 9.303, 6.051], [9.529, 9.778, 11.627], [6.603, 9.219, 10.086], [9.066, 6.73, 6.765], [8.379, 7.65, 13.367], [4.341, 6.862, 7.061], [4.889, 5.607, 6.156], [4.19, 5.466, 13.7], [9.337, 5.275, 6.083], [9.707, 3.762, 9.34], [9.252, 0.446, 12.712], [0.046, 7.358, 7.095], [2.341, 5.576, 10.199], [9.303, 4.79, 10.522], [7.828, 9.237, 7.685], [9.619, 9.303, 22.988], [4.329, 5.781, 17.156], [2.26, 4.904, 19.34], [0.232, 0.553, 22.709], [6.951, 7.552, 24.079], [5.8, 2.303, 24.518], [4.36, 2.301, 22.999], [2.991, 9.294, 24.461], [8.89, 5.4, 16.894], [0.547, 5.803, 24.524], [10.005, 5.536, 20.836], [5.8, 5.806, 24.518], [5.191, 0.556, 18.83], [7.31, 2.138, 20.149], [6.952, 4.053, 24.084], [2.99, 5.797, 24.472], [4.848, 9.301, 20.896], [0.233, 4.051, 22.712], [9.617, 2.303, 22.991], [9.176, 8.924, 19.193], [2.954, 0.551, 22.513], [5.48, 4.051, 22.702], [2.991, 2.293, 24.477], [2.2, 2.424, 20.259], [9.618, 5.803, 22.987], [10.435, 3.955, 18.75], [0.548, 2.3, 24.528], [4.872, 3.838, 19.031], [7.428, 4.61, 19.129], [10.357, 2.216, 20.945], [7.427, 9.504, 20.301], [3.762, 2.069, 19.057], [3.161, 7.3, 16.296], [2.984, 2.672, 17.382], [1.267, 0.686, 20.809], [5.481, 7.549, 22.693], [4.363, 5.799, 22.998], [2.957, 7.539, 22.513], [8.239, 2.306, 24.456], [6.362, 7.72, 20.651], [4.826, 2.201, 20.965], [8.002, 7.202, 19.664], [1.7, 7.548, 24.098], [1.698, 4.048, 24.104], [8.208, 4.053, 22.499], [1.522, 8.272, 15.86], [3.998, 5.886, 19.045], [8.207, 0.557, 22.499], [6.948, 0.553, 24.082], [1.645, 5.565, 16.233], [9.094, 5.667, 18.877], [8.239, 9.303, 24.449], [0.861, 4.041, 20.557], [10.4, 9.689, 20.607], [6.239, 0.575, 20.592], [2.955, 4.04, 22.52], [0.549, 9.3, 24.525], [4.364, 9.299, 22.99], [4.194, 9.038, 16.791], [1.7, 0.549, 24.1], [10.117, 7.402, 18.264], [0.236, 7.553, 22.704], [6.26, 3.836, 20.477], [5.8, 9.303, 24.512], [8.24, 5.807, 24.451], [8.96, 10.108, 17.728], [8.21, 7.551, 22.496], [5.349, 7.628, 18.996], [5.238, 5.809, 20.859], [5.478, 0.553, 22.697], [1.445, 3.92, 17.326], [3.978, 9.171, 18.763], [1.86, 3.178, 13.978], [9.528, 8.007, 14.451], [8.606, 8.501, 11.981], [8.295, 2.37, 13.249], [4.062, 6.852, 14.522], [10.338, 6.888, 16.126], [2.58, 0.078, 19.372], [4.566, 10.062, 13.195], [7.103, 3.621, 12.037], [8.75, 2.122, 17.553], [6.353, 4.561, 16.148], [2.839, 7.533, 18.513], [7.518, 2.163, 15.204], [5.375, 8.124, 11.743], [0.58, 10.214, 14.704], [6.07, 9.989, 15.211], [4.314, 4.147, 14.556]]}, "structure_after_r2SCAN": {"cell_angstrom": [10.5, 10.5, 30.0], "elements": "O O O O O Si Si O Si Si Si O Si Si O O O Si O Si Si O O Si Si Si O O O O O Si O O O O O O O O Si O O O Si O O O O O O O O Si O O O Si Si O Si Si Si O Si O Si O O O O O Hf O O O Hf O Hf O O O O O O O Hf O O O Hf Hf O O O O Hf O O O O O O Hf Hf O Hf O Hf O O Hf O O Hf Hf O O Hf O Hf O Hf O Hf O Hf O O Hf O Hf O O Hf O O O O O O O Hf Hf Ba O O Tb O Tb O O O Ba Ba O O Ba Ba Ba O", "tags": "10101100000011110010110100110001001100111010000101011100101101001011011021122222121211221221222121211111111222211122211221121112221212122121121111111111111111111", "positions_angstrom": [[2.578, 7.542, 11.69], [6.463, 9.793, 5.472], [0.645, 5.722, 12.274], [7.145, 3.904, 5.853], [5.74, 5.303, 12.616], [9.148, 0.908, 9.139], [5.062, 9.721, 6.31], [4.737, 3.018, 6.396], [2.286, 0.317, 6.39], [1.471, 7.931, 7.659], [6.609, 5.971, 8.745], [3.157, 4.156, 8.126], [2.123, 6.008, 11.704], [9.695, 4.932, 12.136], [1.465, 8.217, 9.302], [0.948, 2.118, 15.821], [5.326, 6.929, 8.371], [5.747, 4.28, 6.588], [2.43, 0.525, 13.124], [3.699, 2.698, 7.586], [1.944, 8.75, 10.757], [4.91, 3.888, 10.606], [3.79, 0.089, 5.754], [6.243, 4.47, 11.306], [8.681, 3.822, 6.421], [6.807, 9.943, 8.739], [9.509, 10.125, 10.04], [8.633, 5.861, 12.932], [4.597, 8.189, 6.2], [6.177, 4.528, 8.139], [0.676, 4.201, 8.765], [4.136, 2.512, 10.306], [8.748, 3.639, 8.041], [8.982, 10.395, 5.533], [3.108, 5.155, 12.628], [6.751, 5.722, 10.335], [1.889, 9.407, 7.101], [8.011, 6.479, 8.024], [9.684, 2.226, 9.961], [7.548, 0.933, 8.935], [2.145, 4.222, 9.359], [4.516, 2.015, 8.805], [9.892, 3.549, 12.933], [9.978, 0.842, 7.749], [9.97, 1.032, 6.133], [5.452, 10.163, 7.849], [8.366, 7.775, 5.71], [2.522, 2.955, 10.333], [2.732, 6.909, 7.406], [3.156, 9.82, 10.833], [0.962, 0.732, 5.526], [7.086, 7.908, 13.784], [4.347, 1.506, 11.517], [3.676, 0.163, 12.196], [9.45, 2.54, 5.774], [2.49, 1.681, 7.263], [0.718, 9.217, 11.682], [7.912, 9.303, 6.051], [9.636, 9.574, 11.547], [6.607, 9.212, 10.091], [9.066, 6.73, 6.765], [8.529, 7.498, 13.271], [4.341, 6.862, 7.061], [4.889, 5.607, 6.156], [4.445, 5.087, 13.592], [9.337, 5.275, 6.083], [9.722, 3.725, 9.329], [9.312, 0.144, 12.704], [0.046, 7.358, 7.095], [2.314, 5.579, 10.175], [9.41, 4.76, 10.54], [7.828, 9.237, 7.685], [10.241, 8.548, 22.661], [4.492, 5.019, 16.91], [2.756, 4.142, 19.064], [0.854, -0.202, 22.382], [7.573, 6.797, 23.752], [6.422, 1.548, 24.192], [4.982, 1.546, 22.672], [3.613, 8.539, 24.134], [9.246, 4.742, 16.564], [1.169, 5.048, 24.197], [10.558, 4.82, 20.507], [6.422, 5.051, 24.192], [5.696, -0.153, 18.496], [7.844, 1.411, 19.796], [7.574, 3.298, 23.757], [3.612, 5.042, 24.145], [5.418, 8.564, 20.577], [0.855, 3.296, 22.385], [10.239, 1.548, 22.664], [9.739, 8.266, 18.857], [3.576, -0.204, 22.186], [6.102, 3.296, 22.376], [3.613, 1.538, 24.15], [2.734, 1.699, 20.039], [10.24, 5.048, 22.66], [10.962, 3.274, 18.35], [1.17, 1.545, 24.201], [5.411, 3.123, 18.703], [8.004, 3.91, 18.876], [10.838, 1.452, 20.585], [7.958, 8.785, 19.92], [4.258, 1.367, 18.773], [3.368, 6.704, 16.173], [3.471, 1.933, 17.112], [1.766, -0.044, 20.473], [6.103, 6.794, 22.366], [4.985, 5.044, 22.671], [3.579, 6.784, 22.186], [8.861, 1.552, 24.129], [6.906, 6.975, 20.273], [5.388, 1.46, 20.644], [8.54, 6.513, 19.294], [2.322, 6.793, 23.771], [2.32, 3.293, 23.777], [8.83, 3.298, 22.172], [1.79, 7.673, 15.6], [4.437, 5.174, 18.799], [8.829, -0.198, 22.172], [7.57, -0.202, 23.755], [1.951, 4.965, 15.877], [9.635, 5.008, 18.498], [8.861, 8.548, 24.122], [1.324, 3.284, 20.186], [10.93, 8.889, 20.357], [6.782, -0.147, 20.235], [3.577, 3.286, 22.193], [1.171, 8.546, 24.199], [4.986, 8.544, 22.663], [4.479, 8.414, 16.602], [2.322, -0.206, 23.773], [10.58, 6.743, 17.82], [0.858, 6.798, 22.377], [6.794, 3.116, 20.146], [6.422, 8.548, 24.185], [8.862, 5.052, 24.124], [9.678, 9.614, 17.526], [8.832, 6.796, 22.17], [5.852, 6.869, 18.644], [5.782, 5.07, 20.552], [6.1, -0.202, 22.37], [1.998, 3.275, 16.934], [4.464, 8.463, 18.544], [1.942, 2.897, 13.442], [9.686, 7.809, 14.352], [8.834, 8.193, 11.809], [8.313, 2.026, 13.035], [4.408, 6.418, 14.49], [10.6, 6.264, 15.628], [3.085, -0.614, 19.075], [4.828, 9.921, 13.008], [7.258, 3.338, 11.699], [9.153, 1.619, 17.261], [6.632, 4.069, 15.872], [3.272, 6.854, 18.404], [7.625, 1.78, 15.049], [5.468, 7.871, 11.676], [0.832, 9.853, 14.761], [6.142, 9.821, 15.114], [4.466, 3.679, 14.297]]}, "notes_on_the_results": {"known_limit": "Where our DFT code holds a lanthanide's 4f shell in the core, it uses pslibrary's PAW files with an added f projector. That projector was set by agreement with VASP, so a repeat in VASP isn't wholly independent. "}, "run_times": ["melt and quench of 2 cells with the learned potential PET-MAD, 64 runs (161 atoms): 2,252 to 5,806 s each on 4 vCPUs (AMD EPYC, Intel Xeon).", "r²SCAN relaxation in our DFT code, 127 runs (161 atoms): 147 to 1,047 s each on 16 vCPUs (AMD EPYC, Intel Xeon).", "HSE06 single point in our DFT code, 4 runs (161 atoms): 501 to 868 s each on 16 vCPUs (AMD EPYC, Intel Xeon)."]}